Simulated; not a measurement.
{"material": "amorphous SiO₂/largely crystalline HfO₂ with an oxide layer of 75% Ba and 25% Mg", "family": "dipole layers between amorphous silica and largely crystalline hafnia", "design": {"dopant": "Ba", "codopant": "Mg", "share": 25}, "added_cations_1e14_per_cm2": {"Ba": 5.44, "Mg": 1.81}, "method": "Learned potentials made this structure. NEP89 quenched the two films, and PET-MAD relaxed them, and then, with every mass set to 25 u, melted the middle of the stack at 5000 K, held it at 3200 K for 4.5 ps, cooled it to 1400 K in 9 ps and then to 100 K, and relaxed it. r²SCAN at 500 eV (PAW, Γ point, dipole correction) then relaxed it for up to 12 steps, towards 0.12 eV/Å. Atoms tagged 0 stayed where the potentials put them, and those tagged 2 moved as one body. The undoped stacks' and crystalline oxides' values were calculated beforehand in the DFT code, with the same PAW files. A threshold shift is the vacuum step of a blank, which is the same stack with a layer of HfO₂, less this stack's.", "check_against_measurements": "This method missed its check: for six elements, differences between mean shifts were 0.32 V off, where 0.25 was allowed and predicting no change gives 0.44. That supports a large change's direction, and not its size. The other quantities are unchecked. No measured shift was compared for Ba.", "limits": "There is no silicon channel, gate metal or fixed charge, and the layer was put at the interface by hand. The potentials have no explicit long-range electrostatics. PET-MAD's energies favour large dipoles more than r²SCAN's do, so it probably exaggerates differences between layers. The slab's free faces can set its gap. The melt's height is fixed by an assumed volume for each oxide, which the added thickness mostly repeats.", "note": "This is one small glass. Its step scatters from glass to glass by 0.6 to 1.2 V, depending on the layer, so only the mean of many is a prediction. A state's shares are as the DFT code divides it among the atoms, and another division would give other shares.", "zero_of_the_shifts": "The blank only adds HfO₂ to HfO₂, which should shift nothing, yet its vacuum step lies 0.26 ± 0.05 V from that of the stack with no layer, for an unknown cause. So the zero of these shifts is unsure by about that much, and those from the blank were mostly more negative than the measured ones.", "threshold_shift_of_all_cells_V": {"mean": -1.314, "standard_error": 0.082, "cells": 126, "mean_from_the_stack_with_no_layer": -1.048}, "r2SCAN": {"vacuum_step_hafnia_less_silica_eV": -0.903, "slab_gap_eV": 3.945, "highest_filled_state_shares": {"O": 0.93, "Si": 0.01, "Hf": 0.02, "Mg": 0.0, "Ba": 0.04}, "lowest_empty_state_shares": {"O": 0.4, "Si": 0.0, "Hf": 0.6, "Mg": 0.0, "Ba": 0.0}, "threshold_shift_V": -0.715, "largest_force_left_eV_per_angstrom": 0.113, "dopants": {"Ba": {"effective_coordination_number": 5.58, "oxygen_bond_angstrom": 2.721, "share_of_its_oxygens_on_Si": 0.64, "share_of_its_oxygens_on_Hf": 0.4}, "Mg": {"effective_coordination_number": 3.93, "oxygen_bond_angstrom": 1.944, "share_of_its_oxygens_on_Si": 0.43, "share_of_its_oxygens_on_Hf": 0.43}}, "Si_O_Si_bridges": 43, "oxygens_on_one_Si": 10, "O_O_bonds": 0}, "structure_from_the_learned_potentials": {"cell_angstrom": [10.5, 10.5, 29.0], "elements": "O O O O Si O Si O O O O O Si O O Si Si Si O Si Si O O O Si O Si O O Si O O O Si O O O O O Si Si O O Si O O O O O Si Si O O O O O O Si Si O Si O O O Si Si O O Si O O Si O O Hf Hf O O O O O O O O O Hf Hf O Hf O Hf Hf Hf Hf O O Hf O Hf O O O O O O O O Hf Hf O Hf Hf Hf O O O Hf O O O O O O Hf O Hf O O O O O O Hf Hf O O O Hf O O O O Hf Hf O O Mg Ba Ba O Ba Ba Ba O Ba O O O Mg O", "tags": "1011000011011110101110010000111011011111000100010111010000001110010100101121121211222112121112222122121112122222112222212112111112122121111222121111111111111111", "positions_angstrom": [[4.307, 7.575, 10.569], [8.443, 6.073, 7.662], [5.691, 4.162, 11.706], [5.46, 6.977, 12.944], [9.724, 2.888, 8.144], [2.887, 0.908, 7.848], [4.263, 3.494, 6.816], [10.034, 6.24, 5.652], [0.564, 9.448, 10.064], [1.458, 0.814, 12.016], [4.219, 4.968, 6.149], [8.773, 5.935, 10.289], [3.579, 1.71, 9.074], [6.094, 6.253, 9.233], [0.974, 5.587, 10.762], [7.697, 0.242, 5.674], [2.561, 2.03, 11.876], [8.454, 5.959, 6.029], [9.509, 0.742, 11.559], [10.1, 4.877, 10.304], [2.435, 5.127, 11.37], [3.634, 6.554, 8.011], [2.22, 6.694, 5.847], [10.084, 3.527, 11.229], [1.938, 1.7, 6.762], [7.77, 4.581, 5.439], [6.352, 8.117, 5.933], [4.83, 7.526, 5.789], [7.298, 4.062, 9.411], [5.796, 0.42, 10.412], [6.042, 1.982, 10.022], [3.028, 2.708, 6.06], [8.893, 8.726, 8.821], [7.619, 5.613, 9.054], [8.655, 2.882, 6.956], [9.22, 1.924, 9.342], [2.937, 6.24, 12.468], [3.761, 1.637, 12.85], [4.33, 0.382, 9.711], [9.173, 2.19, 10.943], [7.491, 9.409, 8.316], [9.236, 10.458, 5.23], [0.541, 7.594, 7.747], [0.312, 10.211, 11.556], [6.641, 9.567, 5.201], [3.904, 3.24, 8.408], [10.012, 4.357, 8.778], [6.771, 9.862, 9.645], [6.643, 8.289, 7.516], [4.422, 6.374, 9.464], [6.596, 3.322, 10.753], [3.569, 8.81, 12.901], [7.672, 0.173, 7.308], [9.243, 8.511, 16.358], [0.144, 10.117, 7.515], [0.609, 8.67, 5.346], [5.844, 3.1, 6.645], [0.024, 8.908, 8.595], [0.727, 7.261, 6.147], [7.322, 1.73, 5.121], [9.228, 7.012, 15.548], [2.645, 2.218, 10.276], [3.53, 5.184, 10.17], [1.306, 0.767, 5.59], [0.179, 10.134, 5.884], [4.105, 7.451, 12.228], [0.671, 2.4, 7.563], [8.093, 7.282, 14.412], [3.73, 6.478, 6.413], [7.495, 7.1, 5.387], [6.059, 10.44, 11.899], [7.357, 3.101, 6.028], [7.555, 5.49, 20.042], [5.024, 5.468, 20.186], [7.445, 7.159, 23.451], [1.179, 3.678, 19.684], [10.353, 3.771, 18.162], [8.593, 1.91, 23.878], [7.862, 3.441, 18.587], [8.919, 3.661, 22.066], [7.679, 0.515, 18.377], [10.243, 7.109, 18.412], [3.342, 5.406, 23.876], [0.945, 3.657, 21.873], [0.906, 8.909, 23.831], [0.961, 0.187, 19.793], [9.159, 1.915, 18.055], [8.594, 8.908, 23.879], [6.306, 3.864, 19.788], [6.193, 3.662, 21.866], [3.725, 8.714, 18.347], [3.87, 2.208, 18.197], [1.2, 7.103, 19.747], [7.445, 3.659, 23.452], [3.348, 8.913, 23.875], [6.152, 8.911, 23.82], [4.784, 8.912, 22.345], [3.578, 9.116, 16.433], [10.036, 8.91, 22.356], [3.347, 1.91, 23.874], [0.192, 6.631, 14.957], [3.664, 3.659, 22.058], [3.863, 1.899, 16.304], [2.478, 3.737, 17.989], [2.454, 7.119, 18.096], [3.669, 7.16, 22.066], [5.088, 3.82, 18.184], [4.784, 1.911, 22.345], [7.448, 0.158, 23.452], [0.903, 1.911, 23.833], [10.036, 1.91, 22.358], [2.198, 3.658, 23.455], [6.228, 0.057, 19.702], [10.237, 8.921, 20.23], [8.917, 7.163, 22.06], [6.148, 5.41, 23.823], [2.198, 7.159, 23.456], [6.195, 7.158, 21.864], [0.947, 7.162, 21.872], [3.834, 5.479, 16.124], [3.668, 0.162, 22.058], [2.297, 5.373, 19.884], [9.331, 1.988, 16.152], [2.202, 0.159, 23.457], [2.303, 1.71, 19.493], [6.396, 7.179, 19.737], [7.515, 8.95, 19.885], [10.248, 1.931, 20.164], [5.349, 1.959, 20.111], [0.9, 5.414, 23.824], [4.769, 0.158, 18.242], [8.59, 5.412, 23.875], [4.781, 5.409, 22.347], [3.699, 5.453, 18.07], [6.152, 1.912, 23.819], [4.993, 8.884, 20.168], [10.288, 5.343, 20.221], [8.947, 5.413, 18.529], [7.723, 7.165, 18.191], [8.92, 0.159, 22.066], [0.946, 0.158, 21.876], [6.195, 0.159, 21.866], [9.042, 8.798, 18.45], [10.032, 5.413, 22.351], [10.432, 9.185, 12.706], [2.224, 9.089, 19.654], [4.711, 10.411, 13.22], [1.645, 8.562, 14.668], [5.742, 7.457, 15.533], [8.932, 5.65, 16.472], [7.678, 7.942, 11.975], [8.372, 0.128, 14.682], [4.606, 3.958, 13.987], [2.304, 3.699, 12.239], [0.708, 4.256, 15.809], [5.054, 7.17, 18.167], [5.879, 10.196, 14.812], [7.804, 2.639, 11.648], [4.692, 0.186, 16.195], [10.313, 0.066, 18.163]]}, "structure_after_r2SCAN": {"cell_angstrom": [10.5, 10.5, 29.0], "elements": "O O O O Si O Si O O O O O Si O O Si Si Si O Si Si O O O Si O Si O O Si O O O Si O O O O O Si Si O O Si O O O O O Si Si O O O O O O Si Si O Si O O O Si Si O O Si O O Si O O Hf Hf O O O O O O O O O Hf Hf O Hf O Hf Hf Hf Hf O O Hf O Hf O O O O O O O O Hf Hf O Hf Hf Hf O O O Hf O O O O O O Hf O Hf O O O O O O Hf Hf O O O Hf O O O O Hf Hf O O Mg Ba Ba O Ba Ba Ba O Ba O O O Mg O", "tags": "1011000011011110101110010000111011011111000100010111010000001110010100101121121211222112121112222122121112122222112222212112111112122121111222121111111111111111", "positions_angstrom": [[4.308, 7.619, 10.514], [8.443, 6.073, 7.662], [5.484, 3.98, 11.442], [5.354, 6.797, 12.856], [9.724, 2.888, 8.144], [2.887, 0.908, 7.848], [4.263, 3.494, 6.816], [10.034, 6.24, 5.652], [0.586, 9.518, 10.004], [1.372, 0.911, 11.969], [4.219, 4.968, 6.149], [8.702, 5.93, 10.263], [3.472, 1.772, 9.092], [6.069, 6.25, 9.219], [0.863, 5.696, 10.714], [7.697, 0.242, 5.674], [2.427, 2.165, 11.804], [8.454, 5.959, 6.029], [9.441, 0.767, 11.548], [10.032, 4.907, 10.285], [2.323, 5.23, 11.293], [3.634, 6.554, 8.011], [2.22, 6.694, 5.847], [10.023, 3.576, 11.242], [1.938, 1.7, 6.762], [7.77, 4.581, 5.439], [6.352, 8.117, 5.933], [4.83, 7.526, 5.789], [7.29, 4.056, 9.304], [5.814, 0.463, 10.354], [6.309, 1.874, 9.753], [3.028, 2.708, 6.06], [8.885, 8.749, 8.851], [7.582, 5.612, 9.019], [8.655, 2.882, 6.956], [9.238, 1.932, 9.343], [2.797, 6.37, 12.366], [3.653, 1.818, 12.744], [4.265, 0.574, 9.879], [9.133, 2.221, 10.932], [7.491, 9.409, 8.316], [9.236, 10.458, 5.23], [0.541, 7.594, 7.747], [0.281, 10.256, 11.505], [6.641, 9.567, 5.201], [3.904, 3.24, 8.408], [10.012, 4.357, 8.778], [6.626, 9.763, 9.6], [6.643, 8.289, 7.516], [4.405, 6.386, 9.451], [6.557, 3.256, 10.586], [3.688, 8.851, 12.841], [7.672, 0.173, 7.308], [8.642, 9.25, 16.022], [0.144, 10.117, 7.515], [0.609, 8.67, 5.346], [5.844, 3.1, 6.645], [0.024, 8.908, 8.595], [0.727, 7.261, 6.147], [7.322, 1.73, 5.121], [8.623, 7.756, 15.238], [2.436, 2.316, 10.187], [3.444, 5.242, 10.131], [1.306, 0.767, 5.59], [0.179, 10.134, 5.884], [4.08, 7.458, 12.159], [0.671, 2.4, 7.563], [7.645, 8.194, 14.023], [3.73, 6.478, 6.413], [7.495, 7.1, 5.387], [6.084, 10.591, 11.874], [7.357, 3.101, 6.028], [6.76, 6.371, 19.613], [4.232, 6.336, 19.745], [6.658, 8.037, 22.999], [0.394, 4.526, 19.218], [9.574, 4.617, 17.698], [7.806, 2.787, 23.427], [7.078, 4.342, 18.153], [8.132, 4.538, 21.614], [6.794, 1.534, 17.977], [9.462, 7.915, 18.012], [2.555, 6.283, 23.425], [0.158, 4.534, 21.422], [0.119, 9.786, 23.38], [0.168, 1.054, 19.346], [8.344, 2.773, 17.627], [7.807, 9.785, 23.428], [5.511, 4.75, 19.346], [5.406, 4.539, 21.415], [2.951, 9.578, 17.902], [3.136, 3.065, 17.752], [0.437, 7.958, 19.297], [6.658, 4.537, 23.001], [2.561, 9.79, 23.424], [5.365, 9.788, 23.369], [3.997, 9.789, 21.894], [2.855, 9.996, 16.009], [9.249, 9.788, 21.905], [2.56, 2.788, 23.423], [-0.475, 7.114, 14.782], [2.877, 4.537, 21.606], [3.302, 2.763, 15.852], [1.715, 4.566, 17.508], [1.67, 7.986, 17.613], [2.882, 8.038, 21.614], [4.327, 4.705, 17.716], [3.997, 2.789, 21.894], [6.661, 1.036, 23.001], [0.116, 2.789, 23.382], [9.249, 2.788, 21.906], [1.411, 4.536, 23.004], [5.418, 0.945, 19.273], [9.46, 9.768, 19.792], [8.13, 8.04, 21.609], [5.36, 6.288, 23.371], [1.411, 8.037, 23.005], [5.408, 8.036, 21.413], [0.16, 8.04, 21.42], [3.097, 6.377, 15.674], [2.88, 1.04, 21.607], [1.515, 6.224, 19.401], [8.584, 2.806, 15.729], [1.415, 1.037, 23.006], [1.5, 2.55, 18.988], [5.606, 8.068, 19.305], [6.72, 9.857, 19.413], [9.462, 2.806, 19.714], [4.508, 2.86, 19.659], [0.113, 6.292, 23.373], [3.957, 1.02, 17.838], [7.803, 6.29, 23.424], [3.994, 6.287, 21.896], [2.909, 6.309, 17.607], [5.365, 2.79, 23.368], [4.195, 9.743, 19.733], [9.512, 6.169, 19.782], [8.148, 6.236, 18.111], [6.937, 8.04, 17.774], [8.133, 1.037, 21.615], [0.159, 1.036, 21.425], [5.408, 1.036, 21.414], [8.301, 9.617, 18.045], [9.245, 6.29, 21.9], [10.449, 9.144, 12.553], [1.417, 9.956, 19.174], [4.546, 10.611, 13.027], [1.579, 8.41, 14.48], [5.362, 8.09, 15.302], [7.961, 6.482, 16.068], [7.551, 8.04, 11.687], [7.892, 0.65, 14.226], [4.445, 4.323, 13.874], [2.16, 3.823, 12.153], [-0.071, 4.674, 15.304], [4.27, 8.02, 17.742], [5.46, 10.738, 14.739], [7.75, 2.701, 11.6], [4.054, 0.988, 15.777], [9.454, 0.924, 17.758]]}, "run_times": ["melt and quench of 2 cells with the learned potential PET-MAD, 64 runs (160 atoms): 1,938 to 5,224 s each on 4 vCPUs (AMD EPYC, Intel Xeon).", "r²SCAN relaxation, 127 runs (160 atoms): 118 to 1,087 s each on 16 vCPUs (AMD EPYC, Intel Xeon).", "HSE06 single point, 4 runs (160 atoms): 480 to 941 s each on 16 vCPUs (AMD EPYC, Intel Xeon)."]}